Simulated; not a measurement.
{"formula": "La2Pd3GaSn4", "space_group": "P-4m2", "property": "optical response and colour of a metal", "method": {"name": "r²SCAN", "program": "dft", "known_error": "In our tests on 21 metals, its reflectance near 633 nm missed the measured one by 4 percentage points in the median, but by 19 to 28 in copper, TiN and AuAl₂, and in an earlier test by 38 in VN."}, "notes": ["The spectrum is that of independent particles, without local fields or spin–orbit coupling. The free electrons' damping isn't calculated, but taken as 0.1 eV. The transitions between bands are smeared by 0.1 eV, and their lifetimes, which would smooth peaks and dips, are left out.", "A reflectance is a flat surface's at normal incidence, and the colour is that of its mirror reflection in daylight. They and ε are means over polarisations. The film is free-standing and has that mean ε, and the sunlight is AM1.5G. The sphere is far smaller than the wavelength, and a value for a range is a mean over photon energy.", "r²SCAN misplaces the f levels of La, so the transitions from or to them are unreliable.", "The lowest plasmon is taken as the first energy at which ε₁ rises through zero with an ε₂ under 2, or under 5 if that zero is sharp. The strongest peak of energy loss can lie far higher. Over 8 eV ε₁ often grazes zero, so the plasmon can be many eV wide, and another zero could have counted. Its energy hasn't been tested against measurement."], "structure": {"cell": {"a": 4.542, "c": 11.123}, "sites": [["La", "2g", 0, 0.5, 0.2481], ["Pd", "1a", 0, 0, 0], ["Pd", "2g", 0, 0.5, 0.6299], ["Ga", "1b", 0.5, 0.5, 0], ["Sn", "1c", 0.5, 0.5, 0.5], ["Sn", "1d", 0, 0, 0.5], ["Sn", "2g", 0, 0.5, 0.8639]], "relaxed_in": "r²SCAN", "starting_structure": "a calculated one from the Alexandria database"}, "values": {"unscreened_plasma_energy_of_free_electrons_eV": 4.34, "least_unscreened_plasma_energy_over_polarisations_eV": 2.68, "polarisation_of_plasmon_and_onset": "across c", "lowest_plasmon_eV": 12.58, "interband_onset_eV": null, "reflectance_percent": {"450 nm": 49, "550 nm": 52, "633 nm": 56, "650 nm": 57}, "permittivity_at_633_nm": {"ε1": -3.2, "ε2": 20}, "interband_ε2": {"0.5 eV": 52, "0.75 eV": 25, "1 eV": 22, "1.25 eV": 20, "1.5 eV": 20, "2 eV": 18, "3 eV": 12, "5 eV": 8.2}, "plasmonic_quality_−ε1/ε2_at_633_nm": 0.17, "colour_CIELAB": {"L*": 78, "a*": 2, "b*": 4, "C*": 4}, "sunlight_absorbed_by_an_opaque_piece_percent": 43, "daylight_through_a_10_nm_film_percent": 27, "width_of_hyperbolic_range_eV": 0.0, "absorption_of_a_small_sphere_in_water_um2_per_um3": {"400 to 700 nm": 17, "700 to 1350 nm": 6.4}, "mean_interband_ε2_from_800_to_2500_nm": 25}, "ground_state": {"method": "r²SCAN", "program": "dft", "energy_above_hull_meV_per_atom": 26, "magnetic_order": "none"}, "notes_on_the_results": {"notes": ["The free electrons' plasma energy is 4.34 eV (5.0 across c and 2.7 along c). The plasmon is given for light polarised across c, where the crystal conducts best. That polarisation's ε₁ first rises through zero at 1.53 eV, but with an ε₂ of 21 that is too damped to count as a plasmon. The lowest zero that is sharp, or has little loss, is the plasmon at 12.58 eV.", "For light polarised across c, the ε₂ of the transitions between bands is already over 1 at 0.3 eV, the lowest energy that is looked at, so no onset is given. A clear window, in which it stays under 1 just above the plasmon, is looked for only where the plasmon lies under 5 eV.", "At 633 nm, by axis, ε is −5.5 + 21i across c and 1.3 + 17i along c. Depending on the polarisation, it reflects 60% across c and 49% along c, a contrast of 11 points.", "The absorption of a small sphere of it in water has no strong, clear peak between 0.5 and 5 eV, but rises to 59 μm² per μm³ by 5 eV. The sphere's plasmon needs ε₁ near −3.5 and a small ε₂.", "From 1.78 eV to 2.97 eV, ε₁ is negative for one polarisation and positive for another, and that is the widest of several such stretches. But to count as hyperbolic it has to be larger in size than ε₂ in both, and no such range is 0.05 eV wide. Within that stretch it comes nearest at 2.48 eV, where ε is −3.4 + 14i across c and 3.4 + 14i along c."]}, "run_times": {"this_property": ["r²SCAN single point with independent-particle optics (10 atoms, 256 k-points, 128-point k-mesh for the optics, 178 bands, k·p interpolation between the k-points): 2.5 min on 4 vCPUs (AMD EPYC)."]}}